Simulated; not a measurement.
{"formula": "CrN", "space_group": "Pmmn", "property": "the elastic constants, and the bulk, shear and Young's moduli", "method": {"name": "small strains, starting from the crystal as relaxed in revTPSS", "program": "VASP 6.6.1", "run_in": "revTPSS", "as_run": ["VASP strained the relaxed crystal, in revTPSS."], "in_general": "The cell is strained slightly along each independent direction, its atoms are relaxed, and the elastic constants are read from the stresses, in the ground state's own method and magnetic order. The moduli are Hill's means for a dense polycrystal at 0 K. They say how a perfect crystal gives at first, and nothing of when it yields or breaks. Our DFT code, VASP or ABINIT gives the forces and stresses, and our own scripts fit the constants to them. Outside our DFT code they also relax the atoms, and they correct VASP's stress for its cutoff."}, "notes": ["VASP strained the relaxed crystal, in revTPSS."], "caution": "Some of these results are doubtful; see the notes after them.", "structure": {"origin_choice": 2, "cell": {"a": 2.984, "b": 4.089, "c": 2.85}, "sites": [["Cr", "2a", 0.25, 0.25, 0.2086], ["N", "2b", 0.25, 0.75, 0.2862]], "relaxed_in": "revTPSS", "starting_structure": "a measured one from the Crystallography Open Database"}, "values": {"bulk_modulus_in_GPa": null, "shear_modulus_in_GPa": null, "Young's_modulus_in_GPa": null}, "notes_on_the_results": {"notes": ["Stiffness: no reliable result. A strained cell lies 1.6 meV per atom higher than it would if its stress were linear in the strain, so the stresses give no reliable elastic constants. That can happen where a strain lets an open shell's orbitals or spins settle into another state, or where the crystal is near an instability.", "A linear fit to the stresses all the same gives, in GPa, C₁₁ = 559, C₁₂ = 88.9, C₁₃ = 223, C₂₂ = 566, C₂₃ = 78.4, C₃₃ = 466, C₄₄ = 103, C₅₅ = 262, C₆₆ = 131 (atoms relaxed under strains of about 2%, x along a and y in the plane of a and b). Hill's mean of those gives a bulk modulus of 262 GPa and a shear modulus of 168 GPa. These numbers may be far off, and don't count as results."]}, "run_times": {"this_calculation": ["The learned potential PET-OMat, finite-difference Hessian to precondition DFT's relaxation, 7 runs (8 atoms): 13 to 21 s each on 4 vCPUs (Intel Xeon), summing to 1.9 min.", "VASP, revTPSS relaxation in a fixed cell for the elastic constants, 7 runs (8 atoms, 4,692 k-points, spin-polarised): from 55 min (3 steps) to 5.5 h (7 steps) on 32 vCPUs, summing to 16 h.", "Together these used 512 vCPU-hours."]}}